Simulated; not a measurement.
{"material": "Ti2InN", "space_group": "P6_3/mmc (194)", "method": "Plane-wave PAW DFT in our DFT code, on a perfect, fully ordered crystal, which may really be disordered, or stable only at another pressure or temperature. The main method, r²SCAN, relaxed it at 0 K within its space group, and searched its primitive cell for a lower electronic or magnetic state. Its Fermi surface is in r²SCAN, PBEsol, LAK (the meta-GGA of Lebeda, Aschebrock and Kümmel), HSE06 and r²SCAN with spin–orbit coupling, all from that structure and any moments, with no further search. Spin–orbit coupling is left out unless it's named. The interpolated bands were cut into sheets at a row of energies, for a thermal mean at 295 K, and Chambers's formula was summed over the electrons' semiclassical orbits on them, without magnetic breakdown. Except in any section on phonons, the scattering isn't calculated. Every state is assumed to have either the same mean free path λ or the same relaxation time, whose size then cancels from the weak-field Hall coefficient. In r²SCAN with spin–orbit coupling the sheets are the program's coarser ones, since the run with the usual ones failed. The Hall tensors for assumed scattering in r²SCAN with spin–orbit coupling, at 295 K, and any bands' parts of them, come instead from further runs, in which our own code summed the weak-field limit of Chambers's formula over the sheets' triangles, with no orbits. Those sheets were cut at the usual accuracy, though in r²SCAN with spin–orbit coupling without the program's optional refinement.", "definitions": "The Hall tensor R is that of E = (R B) × J, and is negative for electrons. Its mean is a third of its trace. The Hall density is 1/|eR|, from that mean, and counts the carriers only for a single round pocket. ρλ is the resistivity times an equal path, and its mean is that of the mean conductivity. The Hall mobility is the size of the mean R over the mean resistivity, so in an anisotropic metal it mixes directions. It's left out where the anisotropy is extreme, or puts it above the mobility for every choice of axes. The ballistic conductance is per area of the named plane. x lies along a, y in the plane of a and b, and z at right angles to both.", "tests": "Our tests, as shares of a Hall tensor's largest component (or of 0.5e-10 m³/C, if that is more), for assumed scattering: in the main method, finer meshes and sheets moved about 4,000 metals' tensors at 0 K by a median 0.3%, about one in 100 by over 10%, and the worst by 56%. Our own sum over the triangles stands in for the orbits where the usual sheets failed, where ρλ differs over tenfold between directions, or where the tensors at 0 and 295 K lie very far apart. In PBEsol, VASP with BoltzTraP2 repeated 131 cells of up to 8 atoms within a median 2.5% for equal paths and 5% for equal times, though a tenth were over about 20% off, and the worst 73%. The finer settings moved the mean transverse magnetoresistance at 100 T nm by a median 0.3% of itself and up to 20%, where it's over 0.001%. HSE06's k-mesh is twice as coarse as the others', and neither it nor the phonons' meshes were tested.", "lab_check": "Our Hall coefficients missed their lab check, which was fixed beforehand for equal paths. In 15 nonmagnetic compounds at room temperature, two of them silicides and none an aluminide, the main method's differed from the measured ones by a median 59%, with one sign wrong, and 5 of 14 elements' signs were wrong too. For equal times the compounds' differed by 57%, with no sign wrong. With the phonons' own scattering they differed by 39%, with no sign wrong, in the 14 that gave a value. Most of the measurements are of films or were read off figures, and three doubtful ones were left out. Other studies of three of our worst misses, which we looked for only afterwards, differ from those used by up to tenfold and lie nearer to ours, so these figures may overstate our errors up to twofold.", "series": ["Crystals in P6_3/mmc with 2 N, 4 Ti and 2 X in the primitive cell: Hall coefficients"], "with_the_phonons'_scattering": {"method": "The linearised Boltzmann equation was solved at 295 K, at each functional's own 0 K lattice and without spin–orbit coupling, with harmonic phonons and their couplings from density-functional perturbation theory. It leaves out thermal expansion, anharmonicity, defects and all other scattering. The mean free path is ρλ over the resistivity, averaged over three axes.", "by_method": {"r²SCAN": {"Hall_coefficient_1e-10_m3_C": {"field along a": -11.2, "field along c": -9.62, "mean": -10.7}, "resistivity_uohm_cm": {"along a": 32.9, "along c": 36.1, "mean": 33.9}, "mean_free_path_nm": 4.99, "Hall_mobility_cm2_V_s": 32.0, "cell_lengths_A": [3.071, 3.071, 14.016]}}, "the_resistivity's_lab_check": "This method missed its lab check. At room temperature the main method differed from the measured phonon-limited resistivities of 10 compounds by a factor of 1.6 on average (7 too low). Studies of one compound can differ by 70%. It differed from 16 less certain values, most of which include defects' resistance, by a factor of 1.9 on average (15 too low)."}, "Hall_coefficient_at_295_K_for_assumed_scattering_1e-10_m3_C": {"r²SCAN": {"equal_mean_free_paths": {"field along a": -3.16, "field along c": -3.97, "mean": -3.43}, "equal_relaxation_times": {"field along a": -8.81, "field along c": -7.83, "mean": -8.49}}, "PBEsol": {"equal_mean_free_paths": {"field along a": -3.73, "field along c": -3.71, "mean": -3.72}, "equal_relaxation_times": {"field along a": -10.8, "field along c": -9.58, "mean": -10.4}}, "LAK": {"equal_mean_free_paths": {"field along a": -2.03, "field along c": -3.58, "mean": -2.55}, "equal_relaxation_times": {"field along a": -6.73, "field along c": -6.19, "mean": -6.55}}, "HSE06": {"equal_mean_free_paths": {"field along a": -3.35, "field along c": -4.53, "mean": -3.74}, "equal_relaxation_times": {"field along a": -8.32, "field along c": -7.35, "mean": -8.0}}, "r²SCAN with spin–orbit coupling": {"equal_mean_free_paths": {"field along a": -3.21, "field along c": -3.17, "mean": -3.2}, "equal_relaxation_times": {"field along a": -8.97, "field along c": -6.35, "mean": -8.1}}}, "its_mean_for_equal_paths": {"sign": "All 5 methods with a value have it negative, though they share that assumption.", "range_across_methods_1e-10_m3_C": 1.19, "as_percent_of_their_mean_size": 36.0}, "from_that_mean": {"r²SCAN": {"sign": "as of electrons", "Hall_density_1e22_per_cm3": 1.82, "Hall_density_per_atom": 0.26, "Hall_mobility_for_each_nm_of_path_cm2_V_s": 2.06}, "PBEsol": {"sign": "as of electrons", "Hall_density_1e22_per_cm3": 1.68, "Hall_density_per_atom": 0.24, "Hall_mobility_for_each_nm_of_path_cm2_V_s": 2.08}, "LAK": {"sign": "as of electrons", "Hall_density_1e22_per_cm3": 2.45, "Hall_density_per_atom": 0.351, "Hall_mobility_for_each_nm_of_path_cm2_V_s": 1.63}, "HSE06": {"sign": "as of electrons", "Hall_density_1e22_per_cm3": 1.67, "Hall_density_per_atom": 0.239, "Hall_mobility_for_each_nm_of_path_cm2_V_s": 2.21}, "r²SCAN with spin–orbit coupling": {"sign": "as of electrons", "Hall_density_1e22_per_cm3": 1.95, "Hall_density_per_atom": 0.279, "Hall_mobility_for_each_nm_of_path_cm2_V_s": 1.88}}, "by_band_in_r²SCAN_for_equal_paths": {"about": "The bands near the Fermi level, upwards in energy, but for those with next to no part. Two that a screw axis sticks together on a face of the zone count as one.", "bands": [{"percent_of_the_conductivity": 5.0, "part_of_the_mean_Hall_coefficient_1e-10_m3_C": 0.704}, {"percent_of_the_conductivity": 36.1, "part_of_the_mean_Hall_coefficient_1e-10_m3_C": 1.93}, {"percent_of_the_conductivity": 58.9, "part_of_the_mean_Hall_coefficient_1e-10_m3_C": -6.07}]}, "magnetoresistance": {"about": "The rise of the resistivity in a field, in % and to no finer than 0.001, for equal paths. It depends only on the field times the path. A mean is over fields and currents along x, y and z. These values have no lab check.", "transverse_mean": {"r²SCAN": {"100 T nm": 1.5, "1000 T nm": 42.0}, "PBEsol": {"100 T nm": 1.8, "1000 T nm": 47.0}, "LAK": {"100 T nm": 1.2, "1000 T nm": 38.0}, "HSE06": {"100 T nm": 1.7, "1000 T nm": 44.0}, "r²SCAN with spin–orbit coupling": {"100 T nm": 2.3, "1000 T nm": 54.0}}, "longitudinal_mean": {"r²SCAN": {"100 T nm": 0.48, "1000 T nm": 9.1}, "PBEsol": {"100 T nm": 0.53, "1000 T nm": 9.3}, "LAK": {"100 T nm": 0.41, "1000 T nm": 9.2}, "HSE06": {"100 T nm": 0.55, "1000 T nm": 9.4}, "r²SCAN with spin–orbit coupling": {"100 T nm": 0.39, "1000 T nm": 6.7}}, "in_r²SCAN_at_100_T_nm": {"field along x": {"current along x": 0.59, "current along y": 1.4, "current along z": 0.71}, "field along y": {"current along x": 1.4, "current along y": 0.63, "current along z": 0.71}, "field along z": {"current along x": 2.5, "current along y": 2.5, "current along z": 0.21}}}, "Fermi_surface": {"r²SCAN": {"rho_lambda_1e-16_ohm_m2": {"along a": 18.2, "along c": 14.2, "mean": 16.7}, "mean_speed_1e5_m_s": 3.9, "ballistic_conductance_1e15_S_m2": {"(0001)": 0.476, "(10-10)": 0.415, "(11-20)": 0.416, "(10-11)": 0.423}}, "PBEsol": {"rho_lambda_1e-16_ohm_m2": {"along a": 19.9, "along c": 14.9, "mean": 17.9}, "mean_speed_1e5_m_s": 3.69, "ballistic_conductance_1e15_S_m2": {"(0001)": 0.456, "(10-10)": 0.387, "(11-20)": 0.388, "(10-11)": 0.393}}, "LAK": {"rho_lambda_1e-16_ohm_m2": {"along a": 16.6, "along c": 14.1, "mean": 15.7}, "mean_speed_1e5_m_s": 4.04, "ballistic_conductance_1e15_S_m2": {"(0001)": 0.482, "(10-10)": 0.448, "(11-20)": 0.45, "(10-11)": 0.457}}, "HSE06": {"rho_lambda_1e-16_ohm_m2": {"along a": 19.0, "along c": 13.9, "mean": 17.0}, "mean_speed_1e5_m_s": 4.92, "ballistic_conductance_1e15_S_m2": {"(0001)": 0.475, "(10-10)": 0.4, "(11-20)": 0.4, "(10-11)": 0.409}}, "r²SCAN with spin–orbit coupling": {"rho_lambda_1e-16_ohm_m2": {"along a": 18.5, "along c": 14.6, "mean": 17.0}, "mean_speed_1e5_m_s": 3.83, "ballistic_conductance_1e15_S_m2": {"(0001)": 0.464, "(10-10)": 0.408, "(11-20)": 0.41, "(10-11)": 0.415}}}, "at_0_K": {"Hall_coefficient_1e-10_m3_C": {"r²SCAN": {"equal_mean_free_paths": {"field along a": -3.87, "field along c": -4.46, "mean": -4.07}, "equal_relaxation_times": {"field along a": -8.95, "field along c": -8.04, "mean": -8.65}}}, "largest_change_of_a_component_with_finer_meshes_and_sheets_in_r²SCAN": {"equal_mean_free_paths": {"1e-10_m3_C": 0.023, "percent_of_the_largest_component": 0.5}, "equal_relaxation_times": {"1e-10_m3_C": 0.004, "percent_of_the_largest_component": 0.0}}}, "copper_calculated_likewise": {"Hall_coefficient_at_295_K_1e-10_m3_C": {"with_the_phonons'_scattering": {"r²SCAN": -0.399, "PBEsol": -0.389, "RPBE": -0.477}, "equal_mean_free_paths": {"r²SCAN": -0.357, "PBEsol": -0.358, "LAK": -0.35, "HSE06": -0.375}, "equal_relaxation_times": {"r²SCAN": -0.452, "PBEsol": -0.453, "LAK": -0.444, "HSE06": -0.472}}, "transverse_magnetoresistance_at_100_T_nm_percent": {"r²SCAN": 0.027, "PBEsol": 0.027, "LAK": 0.027, "HSE06": 0.028}}, "structure_in_r²SCAN": {"conventional_cell": {"lengths_A": [3.0708, 3.0708, 14.0162], "angles_deg": [90.0, 90.0, 120.0]}, "primitive_vectors_A": [[3.0708, 0.0, 0.0], [-1.5354, 2.6594, 0.0], [0.0, 0.0, 14.0162]], "fractional_sites": [["Ti", 0.3333, 0.6667, 0.5795], ["Ti", 0.6667, 0.3333, 0.0795], ["Ti", 0.6667, 0.3333, 0.4205], ["Ti", 0.3333, 0.6667, 0.9205], ["In", 0.3333, 0.6667, 0.25], ["In", 0.6667, 0.3333, 0.75], ["N", 0.0, 0.0, 0.0], ["N", 0.0, 0.0, 0.5]]}, "run_times": ["r²SCAN relaxation of the crystal, with a search for lower electronic states, in our DFT code (8 atoms): 138 s on 32 vCPUs (Intel Xeon).", "r²SCAN Fermi sheets at 295 K, with their orbits in a magnetic field, in our DFT code (8 atoms): 193 s on 16 vCPUs (AMD EPYC).", "r²SCAN Fermi sheets at 0 K, with their orbits in a magnetic field, in our DFT code, 2 runs (8 atoms): 24 to 44 s each on 16 vCPUs (AMD EPYC, Intel Xeon).", "PBEsol Fermi sheets at 295 K, with their orbits in a magnetic field, in our DFT code (8 atoms): 132 s on 16 vCPUs (Intel Xeon).", "LAK Fermi sheets at 295 K, with their orbits in a magnetic field, in our DFT code (8 atoms): 110 s on 16 vCPUs (Intel Xeon).", "HSE06 Fermi sheets at 295 K, with their orbits in a magnetic field, in our DFT code (8 atoms): 148 s on 16 vCPUs (AMD EPYC).", "r²SCAN with spin–orbit coupling Fermi sheets at 295 K, with their orbits in a magnetic field, in our DFT code, in which at least one calculation stopped for want of memory: 358 s on 16 vCPUs (Intel Xeon).", "r²SCAN with spin–orbit coupling Fermi sheets at 295 K, with their orbits in a magnetic field, in our DFT code (8 atoms): 100 s on 16 vCPUs (Intel Xeon).", "r²SCAN phonons and their Hall coefficient, in our DFT code (8 atoms): 667 s on 32 vCPUs (AMD EPYC).", "r²SCAN with spin–orbit coupling Fermi sheets at 295 K, for the sum over their triangles, in our DFT code (8 atoms): 94 s on 16 vCPUs (AMD EPYC)."]}